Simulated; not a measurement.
{"formula": "ScMg5Pt6", "space_group": "Cmmm", "property": "electric field gradients and quadrupole couplings", "method": {"name": "r²SCAN", "program": "dft", "known_error": "These runs use's own PAW data, which differ from the ground state's."}, "notes": ["The gradients are for atoms at rest. Vzz is the tensor's principal value of largest size. A coupling is the size of eQVzz/h, for the isotope's tabulated quadrupole moment Q (Stone, IAEA, INDC(NDS)-0833, 2021). A site's number counts its element's sites in the structure's order.", "Spin–orbit coupling is left out, which can move the gradients at and beside Pt. In our tests it moved some heavy elements' by next to nothing, and Bi's in Bi₂Se₃ by over half."], "caution": "Some of these results are doubtful; see the notes after them.", "values": {"sites": {"Sc": {"Vzz_1e21_V_per_m2": -2.0, "asymmetry": 0.31, "isotope": "45Sc", "quadrupole_coupling_size_MHz": 10.7, "highest_NQR_line_MHz": 2.26}, "Mg1": {"Vzz_1e21_V_per_m2": -0.69, "asymmetry": 0.5, "isotope": "25Mg", "quadrupole_coupling_size_MHz": 3.32, "highest_NQR_line_MHz": 0.953}, "Mg2": {"Vzz_1e21_V_per_m2": -0.51, "asymmetry": 0.28, "isotope": "25Mg", "quadrupole_coupling_size_MHz": 2.45, "highest_NQR_line_MHz": 0.725}, "Mg3": {"Vzz_1e21_V_per_m2": -0.45, "asymmetry": 0.19, "isotope": "25Mg", "quadrupole_coupling_size_MHz": 2.19, "highest_NQR_line_MHz": 0.651}, "Pt1": {"Vzz_1e21_V_per_m2": 15.9, "asymmetry": 0.26, "Vzz_axis": "along c"}, "Pt2": {"Vzz_1e21_V_per_m2": 16.9, "asymmetry": 0.06, "Vzz_axis": "at 57° to its shortest bond (to Mg)"}}}, "structure": {"cell": {"a": 4.238, "b": 12.709, "c": 7.043}, "sites": [["Sc", "2a", 0, 0, 0], ["Mg", "2d", 0, 0, 0.5], ["Mg", "4i", 0, 0.3297, 0], ["Mg", "4j", 0, 0.3345, 0.5], ["Pt", "4l", 0, 0.5, 0.2491], ["Pt", "8n", 0, 0.1672, 0.2523]], "relaxed_in": "r²SCAN", "starting_structure": "a calculated one from the Alexandria database"}, "ground_state": {"method": "r²SCAN", "program": "dft", "energy_above_hull_meV_per_atom": 0, "magnetic_order": "none"}, "notes_on_the_results": {"notes": ["By Löwdin's projections in the DFT code, Pt1's d orbitals hold 9.27 electrons, and dxy + dx²−y² − (dxz + dyz)/2 − dz² is −0.06, with z along the axis of Vzz; Pt2's d orbitals hold 9.34 electrons, and dxy + dx²−y² − (dxz + dyz)/2 − dz² is −0.06, with z along the axis of Vzz. These counts move charge from anions to cations, so they compare only between sites with like neighbours, and to about 0.03 electron. A positive imbalance makes Vzz more positive, but uneven p orbitals, which aren't counted, often outweigh it.", "The gradient at Pt1 and Pt2 is what is left of large parts that cancel.", "At Sc, Mg1, Mg2 and Mg3, a coarser mesh of k-points may change the gradient by up to a quarter, or by 0.04 × 10²¹ V/m² where it is small.", "We haven't compared a gradient at Pt1 and Pt2 with measurement, so the known error doesn't cover it."]}, "run_times": {"this_property": ["r²SCAN single point with electric field gradients (12 atoms, 1,050 k-points): 2.0 min on 4 vCPUs (Intel Xeon).", "r²SCAN single point with electric field gradients on a coarser k-mesh as a check (12 atoms, 480 k-points): 2.0 min on 4 vCPUs (Intel Xeon).", "r²SCAN single point (12 atoms, 480 k-points): 14 s on 16 vCPUs (AMD EPYC).", "Together these used 20 vCPU-minutes."]}}